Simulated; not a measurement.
{"formula": "Cd4SeS3", "space_group": "R3m", "property": "dielectric response", "method": {"name": "r²SCAN perturbation theory for the field, and r²SCAN+rVV10 finite displacements for the vibrations, at 0 K", "program": "dft", "known_error": "In our tests against measurements, in r²SCAN, electronic permittivities of main-group and closed-shell compounds were typically 4% too high (65 crystals), and static ones under 20 were 4% off (85, mostly measured at room temperature)."}, "notes": ["In our tests on crystals that have gaps under 1.5 eV and no Pb or Bi, the electronic permittivity was up to 40% off.", "The indices and the reflectance, at normal incidence, hold well below the gap and above the vibrations, and the polarisability is by Clausius and Mossotti's relation. A single permittivity is a mean over directions, and the single index and the reflectance follow from the mean electronic permittivity. The principal indices are listed lowest first, and the birefringence is their spread.", "Tensors have x along a and y in the plane of a and b, and a Born tensor is that of the atom at its site's listed position, with a row for each direction of the field. An element's sites are numbered in the structure's order.", "The listed frequencies are harmonic, at Γ and transverse, with each degenerate set given once. Stability away from Γ wasn't calculated.", "The static permittivity is for a cell that keeps its shape, so it leaves out any part from a piezoelectric strain.", "The remaining notes are on the crystal's structure and ground state.", "The gap in r²SCAN+rVV10 is typically 20 to 30% too narrow, by our tests."], "caution": "Some of these results are doubtful; see the notes after them.", "structure": {"cell": {"a": 4.179, "c": 40.993}, "sites": [["Cd", "3a", 0, 0, 0], ["Cd", "3a", 0, 0, 0.2447], ["Cd", "3a", 0, 0, 0.4964], ["Cd", "3a", 0, 0, 0.7481], ["Se", "3a", 0, 0, 0.3091], ["S", "3a", 0, 0, 0.0617], ["S", "3a", 0, 0, 0.5582], ["S", "3a", 0, 0, 0.8099]], "relaxed_in": "r²SCAN+rVV10", "starting_structure": "a calculated one from the Alexandria database"}, "values": {"static_permittivity": 9.19, "electronic_permittivity": 5.76, "ionic_permittivity": 3.43, "refractive_index": 2.4, "principal_refractive_indices": [2.394, 2.402, 2.402], "birefringence": 0.008, "reflectance_below_the_gap": 0.169, "electronic_polarisability_Å3_per_formula_unit": 30.3, "static_permittivity_tensor": [[9.21, 0, 0], [0, 9.21, 0], [0, 0, 9.16]], "electronic_permittivity_tensor": [[5.77, 0, 0], [0, 5.77, 0], [0, 0, 5.73]], "born_charges_e": [{"site": "Cd1", "mean": 2.14, "tensor": [[2.17, 0, 0], [0, 2.17, 0], [0, 0, 2.09]]}, {"site": "Cd2", "mean": 2.18, "tensor": [[2.18, 0, 0], [0, 2.18, 0], [0, 0, 2.19]]}, {"site": "Cd3", "mean": 2.22, "tensor": [[2.2, 0, 0], [0, 2.2, 0], [0, 0, 2.26]]}, {"site": "Cd4", "mean": 2.23, "tensor": [[2.21, 0, 0], [0, 2.21, 0], [0, 0, 2.27]]}, {"site": "Se", "mean": -2.07, "tensor": [[-2.1, 0, 0], [0, -2.1, 0], [0, 0, -2.01]]}, {"site": "S1", "mean": -2.24, "tensor": [[-2.23, 0, 0], [0, -2.23, 0], [0, 0, -2.26]]}, {"site": "S2", "mean": -2.24, "tensor": [[-2.23, 0, 0], [0, -2.23, 0], [0, 0, -2.26]]}, {"site": "S3", "mean": -2.23, "tensor": [[-2.21, 0, 0], [0, -2.21, 0], [0, 0, -2.27]]}], "infrared_active_frequencies_cm-1": [28, 32, 38, 93, 98, 134, 180, 190, 232, 240, 247, 253, 296, 298], "permittivity_that_each_adds": [0.0, 0.0, 0.0, 0.0, 0.01, 0.0, 0.65, 0.59, 1.61, 0.0, 0.03, 0.53, 0.0, 0.0], "other_optical_frequencies_cm-1": [], "highest_polar_longitudinal_frequency_cm-1": 298}, "measured": ["Measured on CdSe0.25S0.75 (alloy, P63mc): refractive index 2.32 (film, transmission)."], "ground_state": {"method": "r²SCAN+rVV10", "program": "dft", "energy_above_hull_meV_per_atom": 7, "magnetic_order": "none"}, "notes_on_the_results": {"notes": ["The least direct gap is only 1.16 eV in r²SCAN, whose gaps are usually too narrow, so the electronic permittivity and the figures that follow from it may be too large. In our tests r²SCAN's ε∞ was 7% above measurement in GaAs, but 29% in Cu₂O, whose band edge has d states.", "Of the 3.43 that the ions add to the mean permittivity, 1.61 comes from the vibration at 232 cm⁻¹ (kinetic energy 79% S and 21% Cd), 0.65 from that at 180 cm⁻¹ (61% Se and 38% Cd) and 0.59 from that at 190 cm⁻¹ (62% Se and 32% Cd). The polar vibrations' mean frequency, weighted by what each adds and taken over inverse squares, is 213 cm⁻¹.", "The lowest optical vibration's kinetic energy is 71% Cd and 21% Se, and the highest one's 93% S.", "The remaining notes are on the crystal's structure and ground state.", "Another structure of this formula, one from Alexandria in space group Pmn2_1, lies 5 meV per atom below the crystal."]}, "run_times": {"this_property": ["r²SCAN+rVV10 finite-difference Γ-point phonons with their ground state (8 atoms, 128 k-points): 47 s on 16 vCPUs (AMD EPYC).", "r²SCAN DFPT permittivity and Born charges with their ground state (8 atoms, 128 k-points, 432-point k-mesh for the density and further k-points of its own for the field's response): 58 s on 16 vCPUs (AMD EPYC).", "Together these used 28 vCPU-minutes."]}}